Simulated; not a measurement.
{"formula": "EuCo2Ga3", "space_group": "Cmcm", "property": "Mössbauer parameters", "of": {"nucleus": "151Eu"}, "method": {"name": "r²SCAN", "program": "dft", "known_error": "In our tests its isomer shifts missed 26 measured ones by 1.3 mm/s on average, of a range of 14."}, "notes": ["The parameters are for atoms at rest. Velocities are for the γ ray of 21.54 keV. The coupling is eQVzz, for the ground level's tabulated quadrupole moment Q of +903 mb (Stone, IAEA, INDC(NDS)-0833, 2021).", "The isomer shift is against EuF₃, from the density at the nucleus by a straight line that is fitted to the measured shifts of 26 sites. It spreads the shifts of Eu(II) about half as widely again as they are measured. For Eu(III) it has held only in oxides and a fluoride. Beside Cl and Br, r²SCAN left that ion partly divalent, and its shift 4 mm/s too low. We haven't compared this nucleus's calculated couplings with measured ones.", "Spin–orbit coupling is left out, which can move the gradients at and beside Eu. In our tests it moved some heavy elements' by next to nothing, and Bi's in Bi₂Se₃ by over half.", "The gradients are those of the magnetic state, whose order, uneven filling of the orbitals or slight distortion can give a site a gradient or an asymmetry that the structure's symmetry forbids.", "In a metal, Eu that is really trivalent or of intermediate valence can come out too nearly divalent, with a shift that is several mm/s too low.", "The remaining notes are on the crystal's structure and ground state.", "r²SCAN puts Eu's filled 4f levels too high, which narrows the gap of a compound of divalent Eu or closes it, and its volume can be 5% too small. r²SCAN puts the magnetic metals Cr, Fe and Co too low in energy beside many of their compounds, so one that has been made can seem unstable, most of all where that element is among its competing phases.", "r²SCAN can give a metal moments that are too large, or that the real one lacks, and can choose the wrong order."], "structure": {"cell": {"a": 10.044, "b": 8.05, "c": 4.954}, "sites": [["Eu", "4c", 0, 0.1606, 0.25], ["Co", "8e", 0.2913, 0, 0], ["Ga", "4c", 0, 0.5614, 0.25], ["Ga", "8g", 0.1934, 0.7739, 0.25]], "relaxed_in": "r²SCAN", "starting_structure": "a measured one from the Crystallography Open Database"}, "values": {"sites": {"Eu": {"isomer_shift_mm_per_s": -9.0, "quadrupole_coupling_mm_per_s": -14.67, "Vzz_1e21_V_per_m2": -11.7, "asymmetry": 0.02, "Vzz_axis": "along a"}}}, "ground_state": {"method": "r²SCAN", "program": "dft", "energy_above_hull_meV_per_atom": 3, "magnetic_order": "antiferromagnetic"}, "notes_on_the_results": {"notes": ["No hyperfine field is given, since in our tests at Eu and Gd its contact part was 3 to 8 times the whole measured field."]}, "run_times": {"this_property": ["r²SCAN single point with electric field gradients, 2 runs (24 atoms, spin-polarised): 7.2 min (480 k-points) and 7.3 min (240 k-points) on 16 vCPUs (AMD EPYC)."]}}